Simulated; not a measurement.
{"formula": "GdPt2Ge2", "space_group": "P4/nmm", "property": "plasma frequency and Fermi velocity", "method": {"name": "r²SCAN", "program": "The DFT code and BoltzTraP2 26.3.1", "known_error": "In our tests on 28 metals, its plasma frequencies missed the measured ones by 13% in the median and were mostly too high, most of all in the magnets Fe and FeSn, at 1.7 and 2.6 times the measured."}, "notes": ["BoltzTraP2 interpolated the bands from 4585 irreducible k-points. The sums over the Fermi surface are at 300 K, without spin–orbit coupling. The plasma frequency is Drude's, unscreened. All electrons are taken to have one mean free path λ, which isn't calculated. Correlations that make electrons heavier are left out.", "These are the figures of the magnetic order that is given, and can change much with that order.", "The remaining notes are on the crystal's structure and ground state.", "r²SCAN can choose the wrong magnetic order in a metal."], "caution": "The crystal's structure or ground state is in some doubt; see the notes after the results.", "values": {"plasma_frequency_eV": 3.95, "rms_fermi_velocity_1e5_m_per_s": 4.69, "resistivity_times_mean_free_path_1e-16_ohm_m2": 16.0, "lowest_plasma_frequency_eV": 2.78, "highest_plasma_frequency_eV": 4.42, "resistivity_times_mean_free_path_along_best_axis_1e-16_ohm_m2": 13.1, "resistivity_times_mean_free_path_along_worst_axis_1e-16_ohm_m2": 28.5}, "structure": {"origin_choice": 2, "cell": {"a": 4.313, "c": 9.997}, "sites": [["Gd", "2c", 0.25, 0.25, 0.2513], ["Pt", "2a", 0.75, 0.25, 0], ["Pt", "2c", 0.25, 0.25, 0.625], ["Ge", "2b", 0.75, 0.25, 0.5], ["Ge", "2c", 0.25, 0.25, 0.8682]], "relaxed_in": "r²SCAN", "starting_structure": "a calculated one from the Open Quantum Materials Database"}, "ground_state": {"method": "r²SCAN", "program": "dft", "energy_above_hull_meV_per_atom": 15, "magnetic_order": "antiferromagnetic"}, "notes_on_the_results": {"notes": ["The plasma frequency is 4.42 eV in the ab plane and 2.78 along c, with a root mean square of 3.95. On their own k-mesh, these sums have 0.51 states per eV and atom at the Fermi level.", "The resistivity times λ is 13.1 × 10⁻¹⁶ Ω m² in the ab plane and 28.5 along c, with a harmonic mean of 16.0.", "The remaining notes are on the crystal's structure and ground state.", "The crystal lies 15 meV per atom above another structure of this formula, one built by analogy with a form of LaPt₂Ge₂, in space group P2_1/c.", "In its magnetic order, a distortion strains the crystal by up to 0.2%, which is averaged out in the structure that is given."]}, "run_times": {"this_property": ["r²SCAN single point with band energies, 25 runs (20 atoms, 256 k-points, spin-polarised): from 69 s (bands at 50 k-points) to 2.8 min (bands at 423 k-points) on 16 vCPUs (AMD EPYC), summing to 54 min.", "BoltzTraP2, band interpolation and Boltzmann transport, 5 runs (20 atoms, 16 bands): from 4 s (50 irreducible k-points) to 19 s (1,694 irreducible k-points) on 4 vCPUs, summing to 44 s.", "BoltzTraP2, band interpolation and Boltzmann transport (20 atoms, 16 bands, 4,585 irreducible k-points): 1.8 min on 32 vCPUs (AMD EPYC).", "Together these used 15 vCPU-hours."]}}